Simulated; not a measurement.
{"formula": "YNiSb", "space_group": "F-43m", "property": "relaxed structure and ground state", "method": {"name": "revPBE+D3", "program": "dft", "in_general": "The crystal is relaxed with density functional theory in a plane-wave PAW code, using revPBE+D3, with spin. That is revPBE, a GGA functional, with the D3(BJ) correction for dispersion forces. DFT starts from a learned potential's guess (PET-MAD or PET-OMat) where that lies near the starting structure, and from the starting structure too where the guess goes far. A few collinear magnetic orders are tried wherever a moment survives, and the relaxation keeps the starting symmetry unless such an order lowers it. All this is at 0 K, for perfectly ordered crystals, without zero-point energy, spin–orbit coupling or a Hubbard U."}, "structure": {"cell": {"a": 6.251}, "sites": [["Y", "4a", 0, 0, 0], ["Ni", "4c", 0.25, 0.25, 0.25], ["Sb", "4b", 0.5, 0.5, 0.5]], "relaxed_in": "revPBE+D3", "starting_structure": "a measured one from the Crystallography Open Database", "before_relaxation": {"space_group": "F-43m", "cell": {"a": 6.312}, "sites": [["Y", "4a", 0, 0, 0], ["Ni", "4c", 0.25, 0.25, 0.25], ["Sb", "4b", 0.5, 0.5, 0.5]]}}, "values": {"volume_Å3_per_atom": 20.35, "density_g_per_cm3": 7.33, "formation_energy_eV_per_atom": -0.947, "band_gap_eV": 0.34, "least_direct_gap_eV": 1.26, "magnetic_order": "none"}, "measured": ["Measured at an unlisted temperature: a = 6.312 Å (Proc. Rare Earth Res. Conf., 11th 2, 642, 1974; COD 1523479). The relaxed volume is 2.9% smaller."], "notes_on_the_results": {"notes": ["Relaxed YNiSb: space group F-43m, 3 atoms in the primitive cell, 20.35 Å³ per atom, 7.33 g/cm³", "Neighbours: Y has 4 Ni at 2.71 Å and 6 Sb at 3.13 Å. Ni has 4 Sb at 2.71 Å and 4 Y at 2.71 Å. Sb has 4 Ni at 2.71 Å and 6 Y at 3.13 Å.", "Formation energy: −0.947 eV per atom, from hcp Y (space group P6_3/mmc), ferromagnetic fcc Ni (space group Fm-3m) and rhombohedral Sb (space group R-3m).", "Magnetism: no moments survive from a start with parallel spins.", "Band gap (revPBE+D3): 0.34 eV, indirect, from Γ to X. The least direct gap is 1.26 eV, at a point near k = (0.17, 0.06, 0). Here k is in the reciprocal axes of the conventional cell."]}, "run_times": {"this_calculation": ["revPBE+D3 single point, 5 runs (3 atoms): from 1 s (9×9×9 k-mesh) to 4 s (5×5×5 k-mesh, spin-polarised) on 4 vCPUs, summing to 10 s.", "revPBE+D3 relaxation (3 atoms, 7×7×7 k-mesh, 5 steps): 4 s on 4 vCPUs (AMD EPYC).", "revPBE+D3 single point with band energies, 3 runs (3 atoms, 7×7×7 k-mesh): from 1 s (bands at 11 k-points) to 4 s (bands at 73 k-points) on 4 vCPUs, summing to 6 s.", "s-dftd3, D3 dispersion energies at several volumes (3 atoms): 1 s on 4 vCPUs (AMD EPYC).", "Together these used 84 vCPU-seconds."]}}